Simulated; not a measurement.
{"formula": "GeSb3Te6", "space_group": "P2_1/m", "property": "orbital make-up of the electronic states", "method": {"name": "r²SCAN+rVV10, with Löwdin's projections of the states", "program": "our DFT code", "known_error": "In our tests on 61 crystals, our DFT code and VASP agreed within 0.05 eV on a centre and 1 point on a share nine times in ten, but another choice of orbitals often changes a share by 10 to 60% of itself, and typically moves a centre by 0.1 eV, or by 0.3 for an early metal's d and 0.7 for a metal's p."}, "notes": ["Our DFT code projects the states on free atoms' orbitals, made orthogonal by Löwdin's method, and our own script averages over energy, so counts and shares are approximate.", "A shell's centre is the mean energy of the middle 80% of its filled states, over all its element's atoms, and its marks are the means around their 10% and 90% points. Its count includes its share of the bonds, so a formally empty shell has one too.", "Energies are from the Fermi level, and states are counted down to −17 eV. A shell may have gaps between its marks, so its centre is a mean and needn't be a level. Weight in a distant band can pull a mark far out, and the centre too.", "Densities of states are of both spins, and are converged to about 5%, except beside narrow peaks and in dips. Those at the Fermi level are averaged over about 0.1 eV, so beside a steep edge they take in its tail.", "The rest of the states lies in shells that aren't named, such as most elements' outer s, or in no orbital, as between the atoms.", "These states are calculated without spin–orbit coupling, which would split Sb 5p and Te 5p."], "structure": {"cell": {"a": 12.851, "b": 4.112, "c": 13.24, "beta": 110.5}, "sites": [["Ge", "2e", 0.187, 0.25, 0.4662], ["Sb", "2e", 0.3519, 0.25, 0.9396], ["Sb", "2e", 0.5866, 0.25, 0.6403], ["Sb", "2e", 0.9431, 0.25, 0.1901], ["Te", "2e", 0.1305, 0.25, 0.9787], ["Te", "2e", 0.233, 0.25, 0.2806], ["Te", "2e", 0.5617, 0.25, 0.8828], ["Te", "2e", 0.6067, 0.25, 0.4313], ["Te", "2e", 0.7446, 0.25, 0.2392], ["Te", "2e", 0.9716, 0.25, 0.6059]], "relaxed_in": "r²SCAN+rVV10", "starting_structure": "a calculated one from the Alexandria database"}, "values": {"filled_shells": {"Ge 4s": {"electrons_per_atom": 1.8, "centre_eV": -7.14, "lower_mark_eV": -11.3, "upper_mark_eV": -1.2}, "Ge 4p": {"electrons_per_atom": 2.2, "centre_eV": null, "lower_mark_eV": null, "upper_mark_eV": -0.9}, "Sb 5s": {"electrons_per_atom": 1.9, "centre_eV": -8.88, "lower_mark_eV": -12.4, "upper_mark_eV": -2.2}, "Sb 5p": {"electrons_per_atom": 2.8, "centre_eV": null, "lower_mark_eV": null, "upper_mark_eV": -1.6}, "Te 5s": {"electrons_per_atom": 1.9, "centre_eV": -10.92, "lower_mark_eV": -12.5, "upper_mark_eV": -6.5}, "Te 5p": {"electrons_per_atom": 4.2, "centre_eV": -2.43, "lower_mark_eV": -5.8, "upper_mark_eV": -0.5}}, "states_at_the_fermi_level_per_eV_per_atom": 0.34, "mean_states_per_eV_per_atom_in_ranges_from_the_fermi_level": {"−1.5 to 0 eV": 0.72, "−0.3 to 0 eV": 0.54, "0 to 0.3 eV": 0.25, "0 to 1.5 eV": 0.19}, "shares_at_the_fermi_level_percent": {"Te 5p": 76, "Sb 5s": 10, "Sb 5p": 5, "Ge 4s": 3, "Ge 4p": 3, "Te 5s": 1, "the rest": 2}, "states_at_the_fermi_level_per_eV_per_atom_of_its_element": {"Ge 4s": 0.12, "Ge 4p": 0.086, "Sb 5s": 0.11, "Sb 5p": 0.056, "Te 5s": 0.006, "Te 5p": 0.43}}, "ground_state": {"method": "r²SCAN+rVV10", "program": "our DFT code", "energy_above_hull_meV_per_atom": 65, "magnetic_order": "none"}, "notes_on_the_results": {"notes": ["Part of Ge 4p lies far down, among the s bands, which pull its lower mark down to −10.3 eV, and can pull its centre too, which comes out at −3.35 eV, so neither is given as a value.", "Part of Sb 5p lies far down, among the s bands, which pull its lower mark down to −9.4 eV, and can pull its centre too, which comes out at −3.81 eV, so neither is given as a value.", "Within 1.5 eV of the Fermi level the density of states, per eV and atom and averaged over about 0.1 eV, is highest (0.86) at −1.45 eV. Unaveraged, it is under 0.002, as in a gap or a very light band, from about +0.48 to +0.93 eV."]}, "run_times": {"this_property": ["Our DFT code, r²SCAN+rVV10 single point with density of states (20 atoms, 81 k-points, 576-point k-mesh for the density of states): 2.5 min on 16 vCPUs (AMD EPYC)."]}}